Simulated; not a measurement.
{"material": "amorphous Si₀.₉Mg₀.₁O₁.₉ on monolayer MoS₂", "family": "amorphous insulators on monolayer channels", "design": {"channel": "MoS2", "host": "Si", "guest": "Mg", "share": 0.1, "nitrogen": 0}, "what": "one cell of amorphous Si₀.₉Mg₀.₁O₁.₉", "formula": "Mg4O76Si36", "method": "Quenched from the melt with the learned potential PET-MAD, which also gave the vibrations, and relaxed with its cell in r²SCAN (our DFT code). The gap with vibrations is from one snapshot, so its difference from the gap at rest is noisy. A gap is at Γ. It passes over one filled level for every 20 anions, and up to as many empty ones that are spread over fewer than ten atoms. The optical permittivity is from r²SCAN in VASP.", "check_against_measurements": {"summary": "This method failed its check, against 20 barriers for holes by photoemission on MoS₂ and WS₂ of one or more layers. A change of insulator was 1.31 eV off (root mean square), where 0.5 was allowed and predicting no change gives 1.28. The values were 1.0 eV off, and the worst, one each of TiO₂ and ZnO, 2.5 eV. Three changes of channel on silica were 0.95 eV off, against 0.57. Six conduction edges by internal photoemission were from 0.4 eV too low to 1.4 eV too high. These figures are from before hydrogen was tethered to the anions in the melt. The channel's gap, which the barrier for electrons subtracts, is unchecked, as are the density, the permittivity and the bonds.", "properties": {}}, "caveats": ["By our own rule, a cell is partly crystallised if its cations' strongest Bragg peak is over half a perfect crystal's. Glassy ones have 0.15 to 0.4 of it, and some lie between.", "The hybrid's gaps of these glasses can miss those of real films by about 2 eV either way. Silica's is 9.9 eV against a measured 8.9 (Afanas'ev and Stesmans, 2000)."], "quench_ps": 13.8, "partly_crystallised": false, "density_g_cm3": 2.393, "optical_permittivity_zz": 2.251, "gap_ev": {"r2scan": 5.432, "hse06": 6.542, "dielectric_dependent_pbe0": 9.308, "dielectric_dependent_pbe0_with_vibrations": 9.136}, "cations": {"Mg": {"anions_around": 4.5, "median_bond_angstrom": 2.121}, "Si": {"anions_around": 4.028, "median_bond_angstrom": 1.624}}, "largest_force_left_ev_angstrom": 0.034, "structure_from_learned_potential": {"lattice_angstrom": [[11.757, 0.0, 0.0], [0.0, 11.757, 0.0], [0.0, 0.0, 11.757]], "sites_fractional": [["O", 0.6595, 0.1112, 0.0365], ["Si", 0.9133, 0.199, 0.4612], ["O", 0.0986, 0.9739, 0.5992], ["Si", 0.9604, 0.0124, 0.6088], ["Si", 0.1267, 0.0703, 0.1987], ["O", 0.7019, 0.4832, 0.3067], ["O", 0.9385, 0.1469, 0.5865], ["Si", 0.4539, 0.196, 0.1998], ["Mg", 0.5155, 0.9916, 0.3868], ["O", 0.2492, 0.2242, 0.909], ["O", 0.8271, 0.6543, 0.6852], ["O", 0.5599, 0.8442, 0.3566], ["O", 0.3108, 0.7349, 0.8589], ["O", 0.613, 0.9866, 0.8526], ["Si", 0.2672, 0.2057, 0.0424], ["O", 0.9135, 0.2465, 0.0249], ["O", 0.8414, 0.8757, 0.3197], ["Si", 0.6533, 0.0686, 0.1654], ["O", 0.8659, 0.8648, 0.091], ["O", 0.3572, 0.0042, 0.4532], ["O", 0.216, 0.236, 0.6982], ["Si", 0.5289, 0.2995, 0.5287], ["O", 0.4455, 0.6168, 0.6843], ["Si", 0.1975, 0.7118, 0.778], ["O", 0.2186, 0.017, 0.2856], ["O", 0.2395, 0.3223, 0.1072], ["Si", 0.6579, 0.5152, 0.4317], ["Mg", 0.8325, 0.5751, 0.2414], ["O", 0.0298, 0.2009, 0.8386], ["Si", 0.4173, 0.7482, 0.6463], ["O", 0.001, 0.6448, 0.2903], ["Mg", 0.6754, 0.3763, 0.1823], ["Si", 0.334, 0.6451, 0.1941], ["O", 0.9616, 0.0374, 0.9771], ["O", 0.192, 0.4131, 0.5757], ["Si", 0.6249, 0.3145, 0.7595], ["O", 0.1088, 0.4888, 0.1634], ["O", 0.5321, 0.3036, 0.1983], ["O", 0.5153, 0.7876, 0.9251], ["O", 0.5075, 0.8357, 0.7079], ["Si", 0.0958, 0.9494, 0.7414], ["O", 0.8662, 0.4239, 0.1702], ["Si", 0.7823, 0.8375, 0.1978], ["O", 0.7849, 0.25, 0.4477], ["Si", 0.1226, 0.2616, 0.3633], ["O", 0.564, 0.2009, 0.4313], ["Si", 0.0223, 0.7142, 0.9528], ["Si", 0.0825, 0.6223, 0.1786], ["O", 0.2848, 0.7868, 0.6608], ["O", 0.1142, 0.8082, 0.4215], ["O", 0.4067, 0.6872, 0.3009], ["O", 0.5261, 0.0739, 0.2239], ["Si", 0.7718, 0.4532, 0.8894], ["Si", 0.2882, 0.0941, 0.3773], ["O", 0.1829, 0.1031, 0.0777], ["O", 0.1969, 0.3692, 0.325], ["O", 0.7705, 0.524, 0.5144], ["O", 0.9115, 0.0852, 0.3797], ["O", 0.7162, 0.1691, 0.2469], ["Si", 0.9261, 0.1548, 0.9203], ["O", 0.3341, 0.4268, 0.7451], ["O", 0.8719, 0.9367, 0.5363], ["O", 0.3289, 0.5065, 0.1995], ["O", 0.2014, 0.6895, 0.1955], ["O", 0.3633, 0.1855, 0.3043], ["O", 0.8008, 0.1318, 0.8637], ["O", 0.1088, 0.8193, 0.7664], ["O", 0.4228, 0.7597, 0.5085], ["O", 0.0609, 0.843, 0.9898], ["Si", 0.1198, 0.5301, 0.5891], ["Si", 0.7927, 0.6893, 0.8124], ["Si", 0.692, 0.1705, 0.3854], ["O", 0.9053, 0.4514, 0.9324], ["O", 0.3875, 0.6901, 0.0761], ["O", 0.7508, 0.3674, 0.7838], ["O", 0.6889, 0.94, 0.1794], ["O", 0.395, 0.1714, 0.0768], ["O", 0.5693, 0.4199, 0.4808], ["Si", 0.4121, 0.6956, 0.942], ["Si", 0.9802, 0.9299, 0.0581], ["Si", 0.4396, 0.5111, 0.7744], ["Si", 0.5001, 0.7313, 0.3941], ["O", 0.1758, 0.6061, 0.6882], ["O", 0.5882, 0.6328, 0.4324], ["O", 0.1781, 0.0392, 0.8027], ["O", 0.1212, 0.6509, 0.8856], ["O", 0.7279, 0.388, 0.0092], ["O", 0.1285, 0.5914, 0.4663], ["O", 0.9827, 0.509, 0.6107], ["O", 0.9027, 0.7199, 0.8858], ["O", 0.1966, 0.1754, 0.4433], ["O", 0.5467, 0.426, 0.7698], ["O", 0.9991, 0.6524, 0.075], ["Si", 0.165, 0.1776, 0.8118], ["Si", 0.8755, 0.5909, 0.5746], ["Mg", 0.2364, 0.869, 0.5113], ["Si", 0.2868, 0.3428, 0.646], ["O", 0.0826, 0.1898, 0.2519], ["O", 0.4414, 0.5659, 0.9006], ["O", 0.5966, 0.2122, 0.8473], ["O", 0.6089, 0.2615, 0.6343], ["O", 0.3955, 0.3001, 0.5667], ["O", 0.727, 0.5799, 0.8692], ["O", 0.7016, 0.0343, 0.4202], ["Si", 0.5835, 0.8527, 0.8238], ["Si", 0.6683, 0.1054, 0.898], ["O", 0.9595, 0.9847, 0.7445], ["O", 0.926, 0.6858, 0.4878], ["Si", 0.8721, 0.3755, 0.0456], ["Si", 0.8318, 0.9743, 0.4097], ["Si", 0.0469, 0.6934, 0.4182], ["Si", 0.2221, 0.4205, 0.1993], ["O", 0.7511, 0.7085, 0.201], ["O", 0.0054, 0.2936, 0.4287], ["O", 0.0323, 0.9757, 0.1767], ["O", 0.7061, 0.7941, 0.8077]]}, "structure_after_r2scan": {"lattice_angstrom": [[11.656, -0.282, 0.028], [-0.282, 11.634, -0.122], [0.028, -0.122, 11.902]], "sites_fractional": [["O", 0.6582, 0.1119, 0.0378], ["Si", 0.9169, 0.2003, 0.4648], ["O", 0.0981, 0.9747, 0.6], ["Si", 0.9597, 0.0104, 0.6069], ["Si", 0.1268, 0.0694, 0.198], ["O", 0.7082, 0.4875, 0.3187], ["O", 0.9406, 0.1463, 0.5872], ["Si", 0.4574, 0.1963, 0.2017], ["Mg", 0.5146, 0.9954, 0.391], ["O", 0.2576, 0.2208, 0.9088], ["O", 0.846, 0.6607, 0.689], ["O", 0.5678, 0.8486, 0.3722], ["O", 0.3112, 0.7344, 0.8588], ["O", 0.6165, 0.9873, 0.8505], ["Si", 0.2707, 0.2051, 0.0415], ["O", 0.9141, 0.2594, 0.0275], ["O", 0.8349, 0.8771, 0.3134], ["Si", 0.651, 0.0666, 0.1644], ["O", 0.8576, 0.8614, 0.0869], ["O", 0.3538, 0.0064, 0.4515], ["O", 0.2104, 0.2282, 0.6985], ["Si", 0.5242, 0.2919, 0.5283], ["O", 0.4471, 0.6136, 0.6844], ["Si", 0.1965, 0.7113, 0.7765], ["O", 0.2162, 0.0158, 0.2833], ["O", 0.2384, 0.3224, 0.104], ["Si", 0.6547, 0.5153, 0.4396], ["Mg", 0.8345, 0.5865, 0.2506], ["O", 0.0331, 0.203, 0.8467], ["Si", 0.4189, 0.7437, 0.6459], ["O", 0.0063, 0.6429, 0.2903], ["Mg", 0.6777, 0.3947, 0.1819], ["Si", 0.341, 0.6509, 0.1903], ["O", 0.9519, 0.0437, 0.9848], ["O", 0.1881, 0.4054, 0.574], ["Si", 0.6202, 0.3122, 0.7587], ["O", 0.1102, 0.4885, 0.1618], ["O", 0.5421, 0.3045, 0.2052], ["O", 0.5218, 0.7853, 0.9186], ["O", 0.5139, 0.8346, 0.7038], ["Si", 0.0897, 0.9452, 0.7385], ["O", 0.8575, 0.4396, 0.1641], ["Si", 0.7729, 0.836, 0.1935], ["O", 0.7895, 0.2513, 0.4515], ["Si", 0.1274, 0.2638, 0.3625], ["O", 0.5644, 0.1927, 0.4323], ["Si", 0.0226, 0.7179, 0.9552], ["Si", 0.0872, 0.6234, 0.1783], ["O", 0.2876, 0.7837, 0.6645], ["O", 0.1217, 0.8038, 0.4274], ["O", 0.4153, 0.6925, 0.297], ["O", 0.5224, 0.0718, 0.2217], ["Si", 0.7706, 0.456, 0.8845], ["Si", 0.2867, 0.0946, 0.3761], ["O", 0.1843, 0.0995, 0.0776], ["O", 0.2033, 0.374, 0.3214], ["O", 0.7583, 0.5243, 0.5321], ["O", 0.9143, 0.0865, 0.381], ["O", 0.7201, 0.1625, 0.2502], ["Si", 0.9258, 0.1618, 0.9273], ["O", 0.3299, 0.422, 0.7412], ["O", 0.8713, 0.9324, 0.5299], ["O", 0.3335, 0.5111, 0.1916], ["O", 0.2089, 0.6933, 0.1967], ["O", 0.3658, 0.1876, 0.305], ["O", 0.8013, 0.1404, 0.8668], ["O", 0.1059, 0.8145, 0.759], ["O", 0.4186, 0.7539, 0.5092], ["O", 0.0588, 0.8523, 0.9871], ["Si", 0.1176, 0.5224, 0.5885], ["Si", 0.7964, 0.6922, 0.811], ["Si", 0.6952, 0.1692, 0.3862], ["O", 0.9045, 0.461, 0.9288], ["O", 0.3923, 0.6967, 0.0727], ["O", 0.7496, 0.3677, 0.779], ["O", 0.6803, 0.9357, 0.1746], ["O", 0.3982, 0.1765, 0.079], ["O", 0.563, 0.4146, 0.4807], ["Si", 0.4124, 0.6958, 0.9389], ["Si", 0.9735, 0.9326, 0.057], ["Si", 0.4382, 0.5078, 0.7732], ["Si", 0.503, 0.7315, 0.3986], ["O", 0.1731, 0.5997, 0.6897], ["O", 0.5851, 0.6314, 0.4372], ["O", 0.1719, 0.0351, 0.8075], ["O", 0.1174, 0.6542, 0.8848], ["O", 0.7244, 0.3915, 0.0026], ["O", 0.1288, 0.5843, 0.4677], ["O", 0.978, 0.5003, 0.6076], ["O", 0.8997, 0.7214, 0.8951], ["O", 0.1974, 0.1777, 0.441], ["O", 0.5435, 0.4231, 0.7708], ["O", 0.0061, 0.6574, 0.0775], ["Si", 0.1658, 0.1747, 0.8157], ["Si", 0.876, 0.587, 0.5784], ["Mg", 0.2457, 0.8677, 0.5157], ["Si", 0.2813, 0.3356, 0.6423], ["O", 0.0861, 0.1899, 0.2514], ["O", 0.4358, 0.5638, 0.8986], ["O", 0.5941, 0.2111, 0.8483], ["O", 0.6006, 0.257, 0.6346], ["O", 0.3889, 0.2904, 0.5641], ["O", 0.7238, 0.5801, 0.8604], ["O", 0.7026, 0.0338, 0.4231], ["Si", 0.5899, 0.852, 0.8187], ["Si", 0.6677, 0.1097, 0.9006], ["O", 0.9532, 0.9781, 0.74], ["O", 0.9262, 0.6744, 0.4831], ["Si", 0.8681, 0.3871, 0.0413], ["Si", 0.8296, 0.9734, 0.4078], ["Si", 0.0515, 0.6862, 0.42], ["Si", 0.2235, 0.4221, 0.1955], ["O", 0.7405, 0.704, 0.1984], ["O", 0.0118, 0.2969, 0.4295], ["O", 0.0259, 0.9747, 0.1769], ["O", 0.7127, 0.7965, 0.8007]]}, "run_times": ["r²SCAN and HSE06 on the channel in our DFT code, 2 runs (3 to 12 atoms): 8 to 30 s each on 16 vCPUs (AMD EPYC, Intel Xeon).", "melt, quench and vibrations of the glass with PET-MAD, 6 runs (116 atoms): 1,085 to 1,237 s each on 4 vCPUs (Intel Xeon).", "r²SCAN relaxation of the glass in our DFT code, 6 runs (116 atoms): 180 to 485 s each on 16 vCPUs (AMD EPYC, Intel Xeon).", "levels of the glass in our DFT code, once with HSE06 and twice with dielectric-dependent PBE0, 6 runs (116 atoms): 208 to 313 s each on 16 vCPUs (AMD EPYC).", "melt and quench of the film with PET-MAD, 16 runs (140 atoms): 2,086 to 3,187 s each on 4 vCPUs (AMD EPYC).", "relaxation of the sheet on the film with PET-MAD and D3, 16 runs (176 atoms): 376 to 740 s each on 4 vCPUs (AMD EPYC).", "r²SCAN+rVV10 relaxation of the stack in our DFT code, 16 runs (176 atoms): 54 to 127 s each on 16 vCPUs (AMD EPYC, Intel Xeon)."]}